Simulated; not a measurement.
{"formula": "La2ZrAg", "space_group": "P4/mmm", "property": "Bader charges", "method": {"name": "r²SCAN, with Bader's analysis of the density", "program": "our DFT code", "known_error": "In our tests on over 100 crystals, our DFT code's and VASP's mean charges of an element differed by 0.01 e in the median, and by about 0.3 e at most, in perchlorates, where our DFT code's match a calculation with all the electrons."}, "notes": ["A Bader charge is not an oxidation state: in a salt it's usually smaller, and in an alloy it also counts how the atoms share the space.", "Our own script averages the atoms' charges, and gives any maximum of the density on a bond between two like atoms of a non-metal or metalloid to those atoms.", "Electrons between the atoms, as in an electride, count as an atom's unless the density has a maximum there."], "caution": "The crystal's structure or ground state is in some doubt; see the notes after the results.", "values": {"mean_charges_e": {"La": 0.82, "Zr": -0.6, "Ag": -1.04}, "mean_basin_volumes_Å3": {"La": 26.7, "Zr": 32.7, "Ag": 28.6}}, "structure": {"cell": {"a": 3.57, "c": 9.004}, "sites": [["La", "2g", 0, 0, 0.2634], ["Zr", "1c", 0.5, 0.5, 0], ["Ag", "1d", 0.5, 0.5, 0.5]], "relaxed_in": "r²SCAN", "starting_structure": "a calculated one from the Alexandria database"}, "ground_state": {"method": "r²SCAN", "program": "our DFT code", "energy_above_hull_meV_per_atom": 133, "magnetic_order": "antiferromagnetic"}, "notes_on_the_results": {"notes": ["The remaining notes are on the crystal's structure and ground state.", "DFT often gives a metal weak moments that the real one lacks, so this one's may not be real."]}, "run_times": {"this_property": ["Our DFT code, r²SCAN single point with Bader charges (8 atoms, 1,024 k-points, spin-polarised): 74 s on 16 vCPUs (Intel Xeon)."]}}